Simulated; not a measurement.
{"formula": "Cu3AsS4", "space_group": "Pmn2_1", "property": "Seebeck coefficient against doping and temperature", "of": {"carriers": "holes"}, "method": {"name": "Boltzmann equation at a constant relaxation time, on r²SCAN's bands with spin–orbit coupling", "program": "The DFT code and BoltzTraP2 26.3.1", "known_error": "In our tests on 18 doped crystals with gaps under 1 eV in r²SCAN, it missed 76 measured coefficients by 24 μV/K in the median, and nine in ten by under 100."}, "notes": ["BoltzTraP2 interpolated the bands from 124 k-points that symmetry leaves distinct, and misses further points near the edges by about 2 meV.", "The undoped values hang on the gap, and the coefficient above all on the assumption that electrons and holes have the same relaxation time.", "Each mass is that of one parabolic band with as many holes and the same conductivity or Seebeck coefficient. Those are of the holes alone, and count the undoped crystal's own among them.", "The values without an axis are for grains of all orientations side by side.", "While one sign of carrier conducts, the coefficient depends on how the relaxation time changes with energy, and not on its length. The second set of values has scattering in proportion to the density of states, which in doped crystals missed measurements by more, nearly always falling short, and sometimes had the wrong sign.", "Doping only moves the Fermi level in the static crystal's bands, which is crude at 10²¹ per cm³. Phonon drag and polarons are left out, and whether the crystal can be so doped or so heated isn't calculated.", "The remaining notes are on the crystal's structure and ground state.", "r²SCAN puts Cu's and Ag's filled d levels too high, so such a compound's gap is typically 0.6 to 1.1 eV too narrow, and can close."], "caution": "Some of these results are doubtful; see the notes after them.", "values": {"net_doping_per_cm3": [1e+18, 1e+19, 1e+20, 1e+21], "seebeck_coefficient_microvolt_per_K": {"300 K": [222, 324, 168, 66], "600 K": [-84, 53, 254, 114], "900 K": [-29, -6, 167, 150]}, "seebeck_coefficient_with_scattering_by_density_of_states_microvolt_per_K": {"300 K": [-308, 99, 89, 37], "600 K": [-138, -157, 0, 61], "900 K": [-91, -93, -87, 64]}, "seebeck_coefficient_by_axis_microvolt_per_K": {"a": {"300 K": [244, 294, 150, 65], "600 K": [-142, -6, 238, 108], "900 K": [-116, -95, 101, 139]}, "b": {"300 K": [186, 348, 174, 54], "600 K": [-36, 88, 247, 104], "900 K": [51, 70, 198, 143]}, "c": {"300 K": [222, 358, 188, 76], "600 K": [-35, 106, 279, 127], "900 K": [51, 74, 222, 163]}}, "conductivity_over_relaxation_time_1e18_per_ohm_m_s": {"300 K": [0.042, 0.27, 2.4, 21], "600 K": [0.68, 0.66, 2.3, 20], "900 K": [2.5, 2.5, 3.1, 19]}, "conductivity_over_relaxation_time_by_axis_1e18_per_ohm_m_s": {"a": {"300 K": [0.058, 0.39, 2.9, 24], "600 K": [0.92, 0.86, 2.7, 22], "900 K": [3.6, 3.5, 3.8, 20]}, "b": {"300 K": [0.035, 0.21, 2.1, 16], "600 K": [0.54, 0.54, 1.9, 15], "900 K": [1.7, 1.7, 2.4, 14]}, "c": {"300 K": [0.032, 0.2, 2.1, 24], "600 K": [0.58, 0.58, 2.3, 23], "900 K": [2.3, 2.3, 3.2, 22]}}, "undoped_seebeck_coefficient_microvolt_per_K": {"300 K": -227, "600 K": -99, "900 K": -31}, "undoped_seebeck_coefficient_with_scattering_by_density_of_states_microvolt_per_K": {"300 K": -243, "600 K": -135, "900 K": -90}, "undoped_seebeck_coefficient_by_axis_microvolt_per_K": {"a": {"300 K": -207, "600 K": -156, "900 K": -118}, "b": {"300 K": -243, "600 K": -50, "900 K": 49}, "c": {"300 K": -236, "600 K": -52, "900 K": 48}}, "undoped_conductivity_over_relaxation_time_1e18_per_ohm_m_s": {"300 K": 0.052, "600 K": 0.69, "900 K": 2.5}, "undoped_conductivity_over_relaxation_time_by_axis_1e18_per_ohm_m_s": {"a": {"300 K": 0.063, "600 K": 0.94, "900 K": 3.6}, "b": {"300 K": 0.051, "600 K": 0.55, "900 K": 1.7}, "c": {"300 K": 0.043, "600 K": 0.59, "900 K": 2.3}}, "undoped_carriers_of_each_sign_per_cm3": {"300 K": 2.7e+17, "600 K": 9.8e+18, "900 K": 5.2e+19}, "fermi_level_below_the_valence_band_top_eV": {"300 K": [-0.09, -0.03, 0.05, 0.2], "600 K": [-0.13, -0.1, 0.0, 0.19], "900 K": [-0.12, -0.12, -0.06, 0.16]}, "conductivity_mass_in_electron_masses": {"300 K": [1.0, 1.1, 1.2, 1.3], "600 K": [1.2, 1.2, 1.3, 1.4], "900 K": [1.4, 1.4, 1.4, 1.5]}, "seebeck_mass_in_electron_masses": {"300 K": [1.2, 1.3, 1.6, 2.3], "600 K": [1.8, 1.8, 1.9, 2.1], "900 K": [2.0, 2.0, 2.0, 2.1]}, "highest_power_factor_over_relaxation_time_1e10_W_per_m_K2_s": {"300 K": 9.6, "600 K": 27, "900 K": 42}, "doping_at_that_power_factor_per_cm3": {"300 K": 7e+20, "600 K": 8e+20, "900 K": 1e+21}, "seebeck_coefficient_at_that_power_factor_microvolt_per_K": {"300 K": 78, "600 K": 130, "900 K": 150}, "with_a_coefficient_of_at_least_100_microvolt_per_K": {"highest_power_factor_over_relaxation_time_1e10_W_per_m_K2_s": {"300 K": 8.9}, "doping_at_that_power_factor_per_cm3": {"300 K": 4e+20}, "seebeck_coefficient_at_that_power_factor_microvolt_per_K": {"300 K": 100}}, "gap_of_these_bands_eV": 0.16}, "structure": {"cell": {"a": 7.373, "b": 6.407, "c": 6.127}, "sites": [["Cu", "2a", 0, 0.1595, 0], ["Cu", "4b", 0.2494, 0.3285, 0.5047], ["As", "2a", 0, 0.83, 0.498], ["S", "2a", 0, 0.1575, 0.3719], ["S", "2a", 0, 0.8268, 0.8646], ["S", "4b", 0.2489, 0.6626, 0.3747]], "relaxed_in": "r²SCAN", "starting_structure": "a measured one from the Crystallography Open Database"}, "ground_state": {"method": "r²SCAN", "program": "dft", "energy_above_hull_meV_per_atom": 24, "magnetic_order": "none"}, "notes_on_the_results": {"notes": ["The undoped crystal's own electrons and holes change the coefficient by 10 μV/K or more up to 10¹⁸ per cm³ at 300 K, up to 10²⁰ at 600 K and up to 10²⁰ at 900 K, and the second set's often at heavier doping and lower temperature too. Those values, of which some even have their sign reversed, hang on the gap, and on giving electrons and holes the same relaxation time. r²SCAN usually makes a gap too narrow. HSE06 gives these bands a gap of 0.94 eV.", "The bands have a gap of 0.16 eV, against a gap of 0.16 eV without spin–orbit coupling.", "Within 0.3 eV of their top, the valence bands have maxima at Γ (one valley), at Γ (one valley, 0.05 eV lower), at Γ (one valley, 0.14 eV lower) and at the zone-boundary point k = (0, 0.5, 0) (one valley, 0.14 eV lower). Here k is in the reciprocal axes of the conventional cell. Valleys with a barrier of under 15 meV between them count as one.", "The highest power factor is sought among the dopings of 10¹⁷ to 10²¹ per cm³ that give the coefficient the carriers' own sign, and leave the Fermi level within 0.5 eV of the gap. At 900 K it is still rising at one of those limits. At 300 K its coefficient is under 100 μV/K in size, so the carriers' own conduction of heat would leave a poor thermoelectric."]}, "run_times": {"this_property": ["r²SCAN+SOC single point with band energies, 4 runs (16 atoms, 72 k-points): from 34 s (bands at 5 k-points) to 93 s (bands at 91 k-points) on 16 vCPUs, summing to 3.9 min.", "BoltzTraP2, band interpolation and Boltzmann transport (16 atoms, 18 bands, 124 irreducible k-points): 14 s on 4 vCPUs (Intel Xeon).", "BoltzTraP2, band interpolation and search for valleys (16 atoms, 18 bands, 124 irreducible k-points): 10 s on 4 vCPUs (Intel Xeon).", "Together these used 65 vCPU-minutes."]}}